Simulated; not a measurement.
{"formula": "Cs2LiBi", "space_group": "Cmcm", "property": "refractive index and optical absorption", "method": {"name": "r²SCAN+rVV10 by independent particles, moved to HSE06's gap, without excitons, local fields, phonons or spin–orbit coupling", "program": "dft", "known_error": "In our tests on 54 crystals with direct gaps over 1.2 eV, it missed the refractive index measured below the gap by 3% on average, while Abbe numbers were about a quarter too high, and absorption near the edge was often only half the measured."}, "notes": ["If p, d or f levels of Bi form a band edge, spin–orbit coupling mixes them, which can brighten a weak or forbidden transition, though not one that parity forbids.", "The onsets share the error of HSE06's gap. In our tests on 56 compounds of Tl, Pb or Bi, HSE06 without spin–orbit coupling missed the measured gap by 0.5 eV on average, and was usually too wide.", "The remaining notes are on the crystal's structure and ground state.", "The ground state's two gaps alone don't show whether spin–orbit coupling has inverted the bands.", "Without spin–orbit coupling, the gap in r²SCAN+rVV10 of a compound of Pb, Bi or Po can be far wider than the real one, as it is in PbTe and Bi₂Te₃.", "With spin–orbit coupling a gap in r²SCAN+rVV10 is usually too narrow, unless the bands are inverted, so it needn't be nearer the real one than the gap without."], "caution": "Some of these results are doubtful; see the notes after them.", "values": {"refractive_index_at_long_wavelengths": 2.61, "electronic_permittivity": 6.81, "refractive_index_at_589_nm": 3.83, "refractive_index_at_589_nm_by_polarisation": {"along a": 3.39, "along b": 4.07, "along c": 4.0}, "birefringence_at_long_wavelengths": 0.101, "birefringence_at_589_nm": 0.68, "abbe_number": null, "onset_of_direct_absorption_at_1_per_μm_eV": 1.45, "onset_above_band_gap_eV": 0.34, "onset_of_direct_absorption_at_10_per_μm_eV": 2.07, "direct_absorption_at_589_nm_per_μm": 13, "efficiency_of_an_ideal_solar_cell_0.5_μm_thick_by_direct_absorption_percent": 23.0}, "structure": {"cell": {"a": 11.761, "b": 8.918, "c": 6.791}, "sites": [["Cs", "8g", 0.167, 0.3619, 0.25], ["Li", "4a", 0, 0, 0], ["Bi", "4c", 0, 0.7591, 0.25]], "relaxed_in": "r²SCAN+rVV10", "starting_structure": "a calculated one, made by putting other elements into a structure from the Materials Project or the Crystallography Open Database and relaxing it with the learned potential PET-OMat"}, "ground_state": {"method": "r²SCAN+rVV10", "program": "dft", "energy_above_hull_meV_per_atom": 2, "magnetic_order": "none"}, "notes_on_the_results": {"notes": ["Every transition is moved up by 0.14 eV, which makes the least direct gap 1.14 eV, as in HSE06. The band gap in HSE06 is 1.11 eV, and without phonons nothing is absorbed between the two.", "The transition across r²SCAN+rVV10's least direct gap, at Γ, is forbidden or nearly so: its Kane energy 2|p|²/m is under 0.01 eV. The first transition at that point whose mean Kane energy is 1 eV or more lies 0.29 eV higher.", "Direct absorption that is under 1 per μm, but can still matter in a thick piece, begins at the least direct gap of 1.14 eV.", "The polarisations' onsets lie close together: their spread, from where one reaches 1 per μm to where all do, is 0.02 eV.", "Up to 8 eV, the mean ε₂, smoothed by 0.1 eV, has a peak of 12 at 2.8 eV.", "Light of 589 nm lies above the direct gap, so the index there is the real part of a complex one, which we haven't tested and which can change fast with the wavelength. The mean index doesn't rise from 656 nm to 486, where it is 3.33 and 2.98, so it has no Abbe number.", "Sunlight (AM1.5G) offers 44.0 mA/cm² above the band gap of 1.11 eV, of which a film 500 nm thick on a mirror, with no reflection at its front, absorbs 30.9. With only the radiative loss of a perfect absorber with that gap, a film's efficiency would be 23.0%.", "Spin–orbit coupling, which is left out, narrows the least direct gap by 0.28 eV, and may move the onsets by as much. A solar cell's efficiency could be far from this one."]}, "run_times": {"this_property": ["HSE06 single point with band energies (8 atoms, 54 k-points, bands at 5 k-points): 21 s on 16 vCPUs (Intel Xeon).", "r²SCAN+rVV10 single point with independent-particle optics (8 atoms, 90 k-points, 95 bands, k·p interpolation between the k-points): 80 s on 4 vCPUs (Intel Xeon).", "r²SCAN+rVV10 single point with independent-particle optics (8 atoms, 90 k-points, 1 k-point for the optics, 16 empty bands): 15 s on 4 vCPUs (AMD EPYC).", "Together these used 12 vCPU-minutes."]}}